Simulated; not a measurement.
{"formula": "ScRh2Pt", "space_group": "P4/mmm", "property": "optical response and colour of a metal", "method": {"name": "r²SCAN", "program": "dft", "known_error": "In our tests on 21 metals, its reflectance near 633 nm missed the measured one by 4 percentage points in the median, but by 19 to 28 in copper, TiN and AuAl₂, and in an earlier test by 38 in VN."}, "notes": ["The spectrum is that of independent particles, without local fields or spin–orbit coupling. The free electrons' damping isn't calculated, but taken as 0.1 eV. The transitions between bands are smeared by 0.1 eV, and their lifetimes, which would smooth peaks and dips, are left out.", "A reflectance is a flat surface's at normal incidence, and the colour is that of its mirror reflection in daylight. They and ε are means over polarisations. The film is free-standing and has that mean ε, and the sunlight is AM1.5G. The sphere is far smaller than the wavelength, and a value for a range is a mean over photon energy. The dip is the lowest clear local minimum from 390 to 750 nm, and its place is only rough.", "The lowest plasmon is taken as the first energy at which ε₁ rises through zero with an ε₂ under 2, or under 5 if that zero is sharp. The strongest peak of energy loss can lie far higher. Over 8 eV ε₁ often grazes zero, so the plasmon can be many eV wide, and another zero could have counted. Its energy hasn't been tested against measurement."], "structure": {"cell": {"a": 3.944, "c": 3.878}, "sites": [["Sc", "1a", 0, 0, 0], ["Rh", "2e", 0, 0.5, 0.5], ["Pt", "1c", 0.5, 0.5, 0]], "relaxed_in": "r²SCAN", "starting_structure": "a calculated one from the Alexandria database"}, "values": {"unscreened_plasma_energy_of_free_electrons_eV": 6.09, "least_unscreened_plasma_energy_over_polarisations_eV": 5.97, "polarisation_of_plasmon_and_onset": "none, as they are those of the mean ε", "lowest_plasmon_eV": 9.66, "interband_onset_eV": null, "reflectance_percent": {"450 nm": 54, "550 nm": 56, "633 nm": 71, "650 nm": 72}, "permittivity_at_633_nm": {"ε1": -15, "ε2": 20}, "dip_in_reflectance": {"wavelength_nm": 510, "reflectance_percent": 46}, "interband_ε2": {"0.5 eV": 18, "0.75 eV": 44, "1 eV": 52, "1.25 eV": 53, "1.5 eV": 42, "2 eV": 18, "3 eV": 22, "5 eV": 9.1}, "plasmonic_quality_−ε1/ε2_at_633_nm": 0.74, "colour_CIELAB": {"L*": 81, "a*": 12, "b*": 4, "C*": 13}, "sunlight_absorbed_by_an_opaque_piece_percent": 34, "daylight_through_a_10_nm_film_percent": 27, "width_of_hyperbolic_range_eV": 0.0, "absorption_of_a_small_sphere_in_water_um2_per_um3": {"400 to 700 nm": 13, "700 to 1350 nm": 3.0}, "mean_interband_ε2_from_800_to_2500_nm": 45}, "ground_state": {"method": "r²SCAN", "program": "dft", "energy_above_hull_meV_per_atom": 0, "magnetic_order": "none"}, "notes_on_the_results": {"notes": ["The free electrons' plasma energy is 6.09 eV (6.0 across c and 6.3 along c). The mean ε₁ first rises through zero at 2.39 eV, but with an ε₂ of 13 that is too damped to count as a plasmon. The lowest zero that is sharp, or has little loss, is the plasmon at 9.66 eV.", "Up to 8 eV, the mean ε₂ of the transitions between bands has local peaks of 53 at 1.1 eV, 22 at 2.9 eV and 19 at 4.1 eV. It is already over 1 at 0.3 eV, the lowest energy that is looked at, so no onset is given. A clear window, in which it stays under 1 just above the plasmon, is looked for only where the plasmon lies under 5 eV.", "At 633 nm, depending on the polarisation, it reflects 70% across c and 72% along c, a contrast of 2 points.", "Between 0.5 and 5 eV, a small sphere of it in water absorbs with its most prominent peak at 2.32 eV, where its cross-section for each volume is 19 μm² per μm³ and ε is −2.2 + 12i for the polarisation that absorbs most. By 5 eV that cross-section has risen further, to 52. The sphere's plasmon needs ε₁ near −3.5 and a small ε₂.", "From 2.74 eV to 3.12 eV, ε₁ is negative for one polarisation and positive for another, and that is the widest of several such stretches. But to count as hyperbolic it has to be larger in size than ε₂ in both, and no such range is 0.05 eV wide. Within that stretch it comes nearest at 2.94 eV, where ε is −5.0 + 21i across c and 5.2 + 23i along c."]}, "run_times": {"this_property": ["r²SCAN single point with independent-particle optics (4 atoms, 972 k-points, 40 empty bands, k·p interpolation between the k-points): 1.8 min on 4 vCPUs (AMD EPYC)."]}}